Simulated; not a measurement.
{"formula": "SrAu10In2", "space_group": "Fmmm", "property": "Mössbauer parameters", "of": {"nucleus": "197Au"}, "method": {"name": "r²SCAN", "program": "dft", "known_error": "Those of linear gold(I) were 11 to 38% too small, and those of square-planar gold(III) up to 1.9 mm/s off, most of all where the measured one is near zero."}, "notes": ["Spin–orbit coupling is left out, which can move the gradients at and beside Au and In. In our tests it moved some heavy elements' by next to nothing, and Bi's in Bi₂Se₃ by over half."], "structure": {"cell": {"a": 5.879, "b": 12.657, "c": 14.123}, "sites": [["Sr", "4a", 0, 0, 0], ["Au", "8e", 0.25, 0.25, 0], ["Au", "16m", 0, 0.1092, 0.3918], ["Au", "16m", 0, 0.1732, 0.1681], ["In", "8d", 0.25, 0, 0.25]], "relaxed_in": "r²SCAN", "starting_structure": "a guess, made by putting other elements into a known structure and scaling its cell"}, "values": {"sites": {"Au1": {"isomer_shift_mm_per_s": null, "quadrupole_splitting_mm_per_s": 2.2, "Vzz_1e21_V_per_m2": 19.8, "asymmetry": 0.54, "Vzz_axis": "at 72° to its shortest bond (to Au)"}, "Au2": {"isomer_shift_mm_per_s": null, "quadrupole_splitting_mm_per_s": -2.0, "Vzz_1e21_V_per_m2": -18.8, "asymmetry": 0.01, "Vzz_axis": "at 24° to its shortest bond (to Au)"}, "Au3": {"isomer_shift_mm_per_s": null, "quadrupole_splitting_mm_per_s": -1.45, "Vzz_1e21_V_per_m2": -12.5, "asymmetry": 0.76, "Vzz_axis": "at 24° to its shortest bond (to Au)"}}}, "ground_state": {"method": "r²SCAN", "program": "dft", "energy_above_hull_meV_per_atom": 62, "magnetic_order": "none"}, "notes_on_the_results": {"notes": ["The parameters are for atoms at rest. Velocities are for the γ ray of 77.3 keV. The splitting has the sign of eQVzz, for the ground level's tabulated quadrupole moment Q of +547 mb (Stone, IAEA, INDC(NDS)-0833, 2021). A site's number counts its element's sites in the structure's order.", "At Au1 the isomer shift comes out as +0.31 mm/s.", "At Au2 the isomer shift comes out as +1.18 mm/s.", "At Au3 the isomer shift comes out as +1.66 mm/s.", "By Löwdin's projections in the DFT code, Au1's d orbitals hold 9.74 electrons, and dxy + dx²−y² − (dxz + dyz)/2 − dz² is −0.02, with z along the axis of Vzz; Au2's d orbitals hold 9.73 electrons, and dxy + dx²−y² − (dxz + dyz)/2 − dz² is +0.05, with z along the axis of Vzz; Au3's d orbitals hold 9.76 electrons, and dxy + dx²−y² − (dxz + dyz)/2 − dz² is +0.04, with z along the axis of Vzz. These counts move charge from anions to cations, so they compare only between sites with like neighbours, and to about 0.03 electron. A positive imbalance makes Vzz more positive, but uneven p orbitals, which aren't counted, often outweigh it.", "The isomer shift is against a source in Pt, from the density at the nucleus by a straight line that is fitted to the measured shifts of 12 sites. It misses those by nearly a fifth of their range, so the shift isn't given as a value."]}, "run_times": {"this_property": ["r²SCAN single point with electric field gradients (13 atoms, 864 k-points): 2.1 min on 4 vCPUs (Intel Xeon).", "r²SCAN single point with electric field gradients on a coarser k-mesh as a check (13 atoms, 360 k-points): 76 s on 4 vCPUs (Intel Xeon).", "r²SCAN single point (13 atoms, 320 k-points): 36 s on 16 vCPUs (Intel Xeon).", "Together these used 23 vCPU-minutes."]}}